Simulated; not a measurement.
{"formula": "AgAsSe2", "space_group": "R-3m", "property": "the band gap in LAK, TASK, mTASK or HLE17, semilocal stand-ins for a hybrid", "method": {"name": "a meta-GGA made for gaps, starting from the crystal as relaxed in r²SCAN", "program": "VASP 6.6.1", "settings": {"functional": "LAK"}, "run_in": "LAK", "in_general": "Each meta-GGA is self-consistent on the ground state's structure and magnetic order, without spin–orbit coupling. Against measured gaps, our mean signed errors for s–p semiconductors and for insulators over 4.5 eV were: TASK +0.1 and −0.5 eV, mTASK +0.4 and +0.5, LAK −0.2 and −2.4, HLE17 −0.3 and −1.7, and r²SCAN −0.6 and −2.5. All were low for oxides with empty d shells, and TASK averaged −0.7 in oxides and fluorides. VASP gives the levels, and our own scripts find the band edges. Any check in GPAW calls Libxc through a wrapper of our own for LAK and HLE17, and makes some of its PAW files afresh."}, "values": {"band_gap_in_LAK_in_eV": 0.29, "excess_of_the_least_direct_gap_over_the_band_gap_in_LAK_in_eV": 0.82}, "structure": {"cell": {"a": 3.892, "c": 19.619}, "sites": [["Ag", "3a", 0, 0, 0], ["As", "3b", 0, 0, 0.5], ["Se", "6c", 0, 0, 0.2454]], "relaxed_in": "r²SCAN", "starting_structure": "a measured one from the Crystallography Open Database"}, "notes_on_the_results": {"notes": ["Band gap in LAK, by VASP, on the structure that r²SCAN gave: 0.29 eV, indirect, from a point near k = (0.21, 0.21, 0) to a point near k = (0.24, 0.23, 1.49). The least direct gap is 1.11 eV, at a point near k = (0, 0.19, 0.17). Here k is in the reciprocal axes of the conventional cell.", "Band gap in r²SCAN itself, by our DFT code in the ground state: 0.11 eV, indirect, from a point near k = (0.21, 0.21, 0) to a point near k = (0, 0.18, 0.35)."]}, "run_times": {"this_calculation": ["VASP, LAK ground state and band-edge search (4 atoms, 256 k-points): 1.7 min on 16 vCPUs (Intel Xeon)."]}}